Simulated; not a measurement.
{"formula": "KLiBe2Cl6", "space_group": "R-3", "property": "Bader charges", "method": {"name": "r²SCAN+rVV10, with Bader's analysis of the density", "program": "our DFT code", "known_error": "In our tests on over 100 crystals, our DFT code's and VASP's mean charges of an element differed by 0.01 e in the median, and by about 0.3 e at most, in perchlorates, where our DFT code's match a calculation with all the electrons."}, "notes": ["A Bader charge is not an oxidation state: in a salt it's usually smaller, and in an alloy it also counts how the atoms share the space.", "Our own script averages the atoms' charges, and gives any maximum of the density on a bond between two like atoms of a non-metal or metalloid to those atoms.", "The remaining notes are on the crystal's structure and ground state.", "The gap of a halide in r²SCAN+rVV10 is typically 25 to 35% too narrow, by our tests."], "values": {"mean_charges_e": {"K": 0.87, "Li": 0.92, "Be": 1.72, "Cl": -0.87}, "mean_basin_volumes_Å3": {"K": 21.2, "Li": 3.7, "Be": 2.1, "Cl": 35.2}}, "structure": {"cell": {"a": 6.404, "c": 20.352}, "sites": [["K", "3a", 0, 0, 0], ["Li", "3b", 0, 0, 0.5], ["Be", "6c", 0, 0, 0.2378], ["Cl", "18f", 0.0142, 0.3896, 0.908]], "relaxed_in": "r²SCAN+rVV10", "starting_structure": "a calculated one from the Alexandria database"}, "ground_state": {"method": "r²SCAN+rVV10", "program": "our DFT code", "energy_above_hull_meV_per_atom": 62, "magnetic_order": "none"}, "run_times": {"this_property": ["Our DFT code, r²SCAN+rVV10 single point with Bader charges (10 atoms, 196 k-points): 22 s on 4 vCPUs (Intel Xeon)."]}}